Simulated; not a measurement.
{"formula": "Ti3Zn3N", "space_group": "Fd-3m", "property": "core-level shift in X-ray photoemission", "of": {"line": "N 1s", "reference": "TiN, in space group 225"}, "method": {"name": "r²SCAN without spin–orbit coupling, with a core electron lifted to the Fermi level on one atom in a supercell of 28 atoms, and the valence electrons relaxed (ΔSCF). Our own script subtracts the reference crystal's result", "program": "VASP 6.6.1", "known_error": "Our only tests on magnets were ten lines of Fe, Co, Ni, NiO, Co₃Sn₂S₂, CuBi₂O₄ and VN (to which r²SCAN gives moments), of which divalent Cu's lay 1.5 eV below the measured one, and the others from 0.7 below to 0.4 above, while in ionic oxides without moments most lines were about 1 eV too high."}, "notes": ["The spins were started in the crystal's antiferromagnetic order. The reference, TiN, is calculated with no moments allowed, so any shift includes what the moments themselves do.", "A positive shift is a higher binding energy than the reference's. The initial-state part is from the level's depth in the ground state, and the screening part is positive where the hole is screened less well than in the reference. Satellites, vibrations and surfaces are left out.", "The level's depth is from the crystal's own cell, and the screening part from two runs of the supercell with the same settings, with the hole and without. There the hole's atom is a species of its own, and the others may have softer PAW files.", "The reference was calculated at its measured structure."], "caution": "The crystal's structure or ground state is in some doubt; see the notes after the results.", "values": {"binding_energy_from_the_fermi_level_eV": 396.94, "binding_energy_shift_eV": -0.23, "initial_state_part_eV": -0.26, "screening_part_eV": 0.03, "counted_from": "the Fermi level", "reference_counted_from": "the Fermi level"}, "structure": {"origin_choice": 2, "cell": {"a": 11.4}, "sites": [["Ti", "48f", 0.4445, 0.125, 0.125], ["Zn", "16c", 0, 0, 0], ["Zn", "32e", 0.2089, 0.2089, 0.2089], ["N", "16d", 0.5, 0.5, 0.5]], "relaxed_in": "r²SCAN", "starting_structure": "a calculated one from the Materials Project"}, "ground_state": {"method": "r²SCAN", "program": "our DFT code", "energy_above_hull_meV_per_atom": 0, "magnetic_order": "antiferromagnetic", "kind_of_order_is_decided_in_this_method": false}, "notes_on_the_results": {"notes": ["The remaining notes are on the crystal's structure and ground state.", "The magnetic order is undecided, since the lowest states are too close to rank with confidence. DFT often gives a metal weak moments that the real one lacks, so this one's may not be real."]}, "run_times": {"this_property": ["VASP, r²SCAN ground state with its core levels, 2 runs: 46 s (2 atoms, 22×22×22 k-mesh) and 26 min (28 atoms, 6×6×6 k-mesh, spin-polarised) on 16 vCPUs.", "VASP, r²SCAN ΔSCF core-level binding energy from a ground state and a core-hole run, 2 runs (4×4×4 k-mesh): 6.1 min (54 atoms) and 15 min (28 atoms, spin-polarised) on 16 vCPUs.", "Together these used 13 vCPU-hours.", "Its runs, timed or not, include those on its reference."]}}